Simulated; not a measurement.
{"formula": "CsNaH2", "space_group": "P4/nmm", "property": "elastic stiffness", "method": {"name": "r²SCAN, from the stresses under strains of about 1% with the atoms relaxed, at 0 K", "program": "dft", "known_error": "In our tests of r²SCAN on semiconductors and insulators without moments, the bulk modulus was typically 6% from the measured one (167 crystals), and the shear modulus 4%, mostly too high (57)."}, "notes": ["The constants are the independent ones, in Voigt's notation, with x along a and y in the plane of a and b.", "The first three moduli are a polycrystal's, as Hill's means of Reuss's and Voigt's bounds, and they give the sound speeds and the Debye temperature. The hydrostatic bulk modulus is a single crystal's, in the limit of zero pressure. The minimum conductivity is Cahill's estimate of what vibrations alone would carry in the same solid fully disordered, at high temperature, and isn't the crystal's.", "An elastically stable crystal can still have unstable vibrations.", "The remaining notes are on the crystal's structure and ground state.", "The gap in r²SCAN is typically 20 to 30% too narrow, by our tests."], "caution": "Some of these results are doubtful; see the notes after them.", "structure": {"origin_choice": 2, "cell": {"a": 4.501, "c": 8.905}, "sites": [["Cs", "2c", 0.25, 0.25, 0.3181], ["Na", "2c", 0.25, 0.25, 0.9196], ["H", "2a", 0.75, 0.25, 0], ["H", "2c", 0.25, 0.25, 0.6669]], "relaxed_in": "r²SCAN", "starting_structure": "a calculated one, made by putting other elements into a structure from the Materials Project or the Crystallography Open Database and relaxing it with the learned potential PET-OMat"}, "values": {"bulk_modulus_GPa": 14.1, "shear_modulus_GPa": 7.0, "young_modulus_GPa": 18.0, "poisson_ratio": 0.29, "elastically_stable": true, "elastic_constants_GPa": {"C11": 22.2, "C12": 19.7, "C13": 3.5, "C33": 30.0, "C44": 6.4, "C66": 20.5}, "density_g_per_cm3": 2.91, "hydrostatic_bulk_modulus_GPa": 14.0, "bulk_modulus_bounds_GPa": [14.0, 14.2], "shear_modulus_bounds_GPa": [4.1, 9.8], "universal_anisotropy_index": 6.9, "bulk_over_shear_modulus": 2.02, "young_moduli_along_x_y_z_GPa": [4.7, 4.7, 29.4], "linear_compressibilities_along_x_y_z_per_TPa": [21.5, 21.5, 28.3], "longitudinal_sound_speed_km_per_s": 2.84, "transverse_sound_speed_km_per_s": 1.55, "mean_sound_speed_km_per_s": 1.73, "debye_temperature_K": 182, "minimum_lattice_thermal_conductivity_W_per_m_K": 0.41}, "ground_state": {"method": "r²SCAN", "program": "dft", "energy_above_hull_meV_per_atom": 2, "magnetic_order": "none"}, "notes_on_the_results": {"notes": ["The crystal is so anisotropic that its polycrystal's shear modulus, and what follows from that, is only a rough guide."]}, "run_times": {"this_property": ["r²SCAN relaxation in a fixed cell for the elastic constants, 2 runs (8 atoms, 100 k-points, 3 steps): 7 s each on 16 vCPUs (Intel Xeon).", "r²SCAN relaxation in a fixed cell for the elastic constants, 3 runs (8 atoms, 100 k-points): from 14 s (3 steps) to 22 s (4 steps) on 4 vCPUs (Intel Xeon), summing to 57 s.", "Together these used 7.5 vCPU-minutes."]}}